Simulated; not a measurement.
{"formula": "MgIrCuAl", "space_group": "F-43m", "property": "optical response and colour of a metal", "method": {"name": "r²SCAN", "program": "dft", "known_error": "In our tests on 21 metals, its reflectance near 633 nm missed the measured one by 4 percentage points in the median, but by 19 to 28 in copper, TiN and AuAl₂, and in an earlier test by 38 in VN."}, "notes": ["The spectrum is that of independent particles, without local fields or spin–orbit coupling. The free electrons' damping isn't calculated, but taken as 0.1 eV. The transitions between bands are smeared by 0.1 eV, and their lifetimes, which would smooth peaks and dips, are left out.", "A reflectance is a flat surface's at normal incidence, and the colour is that of its mirror reflection in daylight. They and ε are means over polarisations. The film is free-standing and has that mean ε, and the sunlight is AM1.5G. The sphere is far smaller than the wavelength, and a value for a range is a mean over photon energy. The dip is the lowest clear local minimum from 390 to 750 nm, and its place is only rough.", "r²SCAN puts the filled d bands of Cu too high, so any transitions from them begin too low, in a true metal by some tenths of an eV.", "The lowest plasmon is taken as the first energy at which ε₁ rises through zero with an ε₂ under 2, or under 5 if that zero is sharp. The strongest peak of energy loss can lie far higher. Over 8 eV ε₁ often grazes zero, so the plasmon can be many eV wide, and another zero could have counted. Its energy hasn't been tested against measurement."], "structure": {"cell": {"a": 6.059}, "sites": [["Mg", "4a", 0, 0, 0], ["Ir", "4c", 0.25, 0.25, 0.25], ["Cu", "4d", 0.75, 0.75, 0.75], ["Al", "4b", 0.5, 0.5, 0.5]], "relaxed_in": "r²SCAN", "starting_structure": "a calculated one from the Open Quantum Materials Database"}, "values": {"unscreened_plasma_energy_of_free_electrons_eV": 7.19, "lowest_plasmon_eV": 17.9, "interband_onset_eV": null, "reflectance_percent": {"450 nm": 42, "550 nm": 55, "633 nm": 69, "650 nm": 70}, "permittivity_at_633_nm": {"ε1": -9.9, "ε2": 9.0}, "dip_in_reflectance": {"wavelength_nm": 420, "reflectance_percent": 41}, "interband_ε2": {"0.5 eV": 41, "0.75 eV": 53, "1 eV": 35, "1.25 eV": 19, "1.5 eV": 8.6, "2 eV": 8.1, "3 eV": 9.8, "5 eV": 5.7}, "plasmonic_quality_−ε1/ε2_at_633_nm": 1.1, "colour_CIELAB": {"L*": 80, "a*": 7, "b*": 15, "C*": 17}, "sunlight_absorbed_by_an_opaque_piece_percent": 28, "daylight_through_a_10_nm_film_percent": 44, "absorption_of_a_small_sphere_in_water_um2_per_um3": {"400 to 700 nm": 26, "700 to 1350 nm": 2.8}, "mean_interband_ε2_from_800_to_2500_nm": 32}, "ground_state": {"method": "r²SCAN", "program": "dft", "energy_above_hull_meV_per_atom": 94, "magnetic_order": "none"}, "notes_on_the_results": {"notes": ["The mean ε₁ first rises through zero at 2.87 eV, but with an ε₂ of 9.2 that is too damped to count as a plasmon. The lowest zero that is sharp, or has little loss, is the plasmon at 17.90 eV.", "Up to 8 eV, the mean ε₂ of the transitions between bands has local peaks of 53 at 0.7 eV, 13 at 3.3 eV and 7.2 at 6.9 eV. It is already over 1 at 0.3 eV, the lowest energy that is looked at, so no onset is given. A clear window, in which it stays under 1 just above the plasmon, is looked for only where the plasmon lies under 5 eV.", "Between 0.5 and 5 eV, a small sphere of it in water absorbs with its most prominent peak at 2.28 eV, where its cross-section for each volume is 33 μm² per μm³ and ε is −4.3 + 7.4i. By 5 eV that cross-section has risen further, to 73. The sphere's plasmon needs ε₁ near −3.5 and a small ε₂."]}, "run_times": {"this_property": ["r²SCAN single point with independent-particle optics (4 atoms, 10×10×10 k-mesh, 49 bands, k·p interpolation between the k-points): 31 s on 4 vCPUs (Intel Xeon)."]}}